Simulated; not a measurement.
{"formula": "SrMoF6", "space_group": "P312", "property": "phonon spectrum", "method": {"name": "harmonic phonons by finite displacements in r²SCAN+U", "program": "Our DFT code for the forces and phonopy 4.13 for the interpolation, with our own scripts for the force constants and sums", "known_error": "In our tests of r²SCAN, 11 of 136 crystals with a measured structure had an imaginary mode, and in 7 crystals whose lowest mode was at 20i to 73i cm⁻¹, VASP's lay within 9 cm⁻¹ of it."}, "notes": ["The LO–TO splitting is from Born charges and ε∞ found by perturbation theory in our DFT code with PBEsol+U, on the crystal as relaxed in PBEsol+U, with a U of 4.38 eV on Mo, so the longitudinal modes and the highest frequency are less sure than the rest.", "The optical frequencies at Γ are without the shift of the longitudinal modes.", "The zone's boundary is listed only where a wave doubles the cell.", "A negative frequency is an imaginary one.", "The remaining notes are on the crystal's structure and ground state.", "The gap in r²SCAN+U may be too narrow, but a U on Mo or W can also open a gap in a crystal that is really a metal.", "r²SCAN+U can choose the wrong magnetic order, or give one to a crystal that really has none."], "caution": "Some of these results are doubtful; see the notes after them.", "values": {"has_imaginary_modes": null, "highest_frequency_cm-1": 647, "optical_frequencies_at_gamma_cm-1": [40, 40, 54, 84, 84, 124, 124, 204, 219, 219, 224, 244, 247, 266, 266, 354, 354, 512, 512, 538, 612], "highest_longitudinal_frequency_at_gamma_cm-1": 647, "frequencies_at_zone_boundary_cm-1": {"M": [-14, 25, 30, 48, 98, 105, 111, 116, 126, 130, 183, 209, 222, 230, 231, 238, 274, 276, 335, 399, 517, 530, 596, 613], "L": [-3, 40, 53, 55, 62, 101, 108, 131, 141, 146, 194, 198, 227, 238, 240, 261, 281, 282, 370, 419, 522, 534, 558, 610], "A": [37, 37, 70, 84, 84, 106, 106, 127, 127, 136, 195, 207, 207, 211, 246, 270, 270, 276, 363, 363, 505, 505, 613, 647]}, "dispersion_cm-1": {"(ζ, 0, 0)": {"ζ = 0": [0, 0, 0, 40, 43, 54, 84, 84, 124, 152, 204, 219, 223, 224, 244, 247, 266, 278, 354, 357, 512, 538, 610, 612], "ζ = 1/8*": [-12, 23, 27, 37, 47, 57, 89, 90, 125, 150, 203, 216, 220, 229, 241, 245, 268, 278, 352, 364, 513, 537, 608, 612], "ζ = 1/4*": [-14, 29, 33, 42, 63, 73, 100, 102, 128, 144, 198, 209, 224, 229, 235, 241, 270, 277, 346, 378, 514, 534, 604, 612], "ζ = 3/8*": [-14, 27, 30, 47, 85, 94, 110, 112, 130, 133, 189, 208, 225, 228, 232, 238, 272, 276, 338, 393, 516, 531, 598, 613], "ζ = 1/2": [-14, 25, 30, 48, 98, 105, 111, 116, 126, 130, 183, 209, 222, 230, 231, 238, 274, 276, 335, 399, 517, 530, 596, 613]}, "(ζ, ζ, 0)": {"ζ = 0": [0, 0, 0, 40, 43, 54, 84, 84, 124, 152, 204, 219, 223, 224, 244, 247, 266, 278, 354, 357, 512, 538, 610, 612], "ζ = 1/6*": [21, 27, 32, 44, 58, 85, 102, 107, 131, 140, 195, 209, 225, 228, 234, 240, 271, 277, 351, 373, 519, 533, 601, 612], "ζ = 1/4*": [23, 28, 34, 52, 76, 105, 112, 121, 127, 136, 182, 207, 222, 229, 231, 240, 272, 275, 351, 374, 529, 534, 589, 612], "ζ = 1/3*": [22, 30, 33, 59, 87, 101, 109, 126, 132, 139, 173, 207, 219, 230, 231, 241, 273, 274, 360, 362, 528, 548, 578, 612], "ζ = 1/2": [-14, 25, 30, 48, 98, 105, 111, 116, 126, 130, 183, 209, 222, 230, 231, 238, 274, 276, 335, 399, 517, 530, 596, 613]}, "(0, 0, ζ)": {"ζ = 0": [0, 0, 0, 40, 40, 70, 84, 84, 124, 124, 219, 219, 224, 233, 247, 260, 266, 266, 354, 354, 512, 512, 612, 647], "ζ = 1/8*": [16, 22, 33, 46, 49, 76, 78, 98, 120, 130, 207, 221, 225, 236, 238, 266, 266, 267, 352, 358, 508, 514, 612, 647], "ζ = 1/4*": [24, 48, 50, 55, 66, 84, 97, 111, 118, 138, 195, 216, 222, 225, 241, 268, 269, 272, 354, 362, 504, 513, 613, 647], "ζ = 3/8*": [30, 44, 66, 77, 78, 92, 115, 121, 123, 137, 195, 205, 212, 219, 245, 269, 271, 275, 359, 365, 503, 510, 613, 647], "ζ = 1/2": [37, 37, 70, 84, 84, 106, 106, 127, 127, 136, 195, 207, 207, 211, 246, 270, 270, 276, 363, 363, 505, 505, 613, 647]}}, "density_of_states": {"bin_width_cm-1": 40, "percent_of_modes": [8, 12, 11, 10, 5, 14, 12, 2, 2, 6, 1, 0, 3, 6, 3, 5, 0], "percent_imaginary": 0.4}, "mean_frequency_cm-1": null, "zero_point_energy_meV_per_atom": null, "vibrational_entropy_J_per_K_mol_atoms": null, "isochoric_heat_capacity_J_per_K_mol_atoms": null}, "structure": {"cell": {"a": 5.389, "c": 5.37}, "sites": [["Sr", "1a", 0, 0, 0], ["Mo", "1d", "1/3", "2/3", 0.5], ["F", "6l", 0.0452, 0.3754, 0.2775]], "relaxed_in": "r²SCAN+U (U = 2.7 eV on Mo)", "starting_structure": "a calculated one from the Alexandria database"}, "ground_state": {"method": "r²SCAN+U", "program": "our DFT code", "energy_above_hull_meV_per_atom": 17, "magnetic_order": "ferromagnetic", "kind_of_order_is_decided_in_this_method": false}, "notes_on_the_results": {"notes": ["The force constants are from frozen waves at 4 distinct wavevectors, on a superlattice that is at least 10 Å across. One more wave was calculated, where the interpolation was imaginary. 2 further waves were calculated apart, and the interpolation doesn't use them.", "It isn't settled whether any mode is imaginary. The lowest calculated mode is 14i cm⁻¹ at M. That mode's stiffness is within the calculation's noise of zero. It has 66% of its kinetic energy on F and 26% on Sr. F moves furthest.", "The sums over the modes don't count as values, since they need every mode to be real, which is in doubt. With every imaginary mode, which is 0.4% of all, taken as a real one of the same size, the sums over the zone give a mean frequency of 238 cm⁻¹, a zero-point energy of 44.3 meV per atom, and at 298 K an entropy of 31.8 and a heat capacity of 21.6 J/(K·mol of atoms). The lowest gap in the spectrum runs from 287 to 335 cm⁻¹.", "The forces are those of its calculated ferromagnetic order at 0 K.", "The dispersion's lines are in the reciprocal axes of the conventional cell, and run from Γ up to the wave that doubles the primitive cell. A point with * is interpolated, which is least sure for the lowest branches, and can make a real mode imaginary. At ζ = 0 the longitudinal modes have their shift for that direction. Here the interpolation may well make the lowest modes too soft.", "The remaining notes are on the crystal's structure and ground state.", "The crystal lies 17 meV per atom above another structure of this formula, one built by analogy with a form of SrCrF₆, in space group P-1.", "The magnetic order is undecided, since the lowest states are too close to rank with confidence.", "The gap depends on the order: in r²SCAN+U and on the same k-points, another state, with opposed spins and no net moment, has a gap that is 0.11 eV wider."]}, "run_times": {"this_property": ["Our DFT code, r²SCAN+U single point, 2 runs (8 atoms, spin-polarised): 20 s (192 k-points) and 22 s (180 k-points) on 4 vCPUs (Intel Xeon).", "Our DFT code, r²SCAN+U single point, 85 runs (spin-polarised): from 18 s (8 atoms, 192 k-points) to 4.3 min (48 atoms, 36 k-points) on 16 vCPUs, summing to 2.0 h.", "Our DFT code, PBEsol+U single point, 5 runs (8 atoms, spin-polarised): from 5 s (4×4×4 k-mesh, light settings) to 23 s (7×7×7 k-mesh) on 4 vCPUs (Intel Xeon), summing to 53 s.", "Our DFT code, PBEsol+U search for the lowest filling of the orbitals, 2 runs (8 atoms, 3×3×3 k-mesh, spin-polarised, light settings): 4 to 25 s each on 4 vCPUs (Intel Xeon).", "Our DFT code, PBEsol+U relaxation (8 atoms, 81 k-points, spin-polarised, 7 steps): 9 s on 4 vCPUs (AMD EPYC).", "Our DFT code, PBEsol+U single point with band energies, 2 runs (8 atoms, 7×7×7 k-mesh, spin-polarised): 15 s (bands at 15 k-points) and 23 s (bands at 67 k-points) on 4 vCPUs (Intel Xeon).", "Our DFT code, PBEsol+U DFPT permittivity and Born charges with their ground state (8 atoms, 5×5×5 k-mesh, further k-points of its own for the field's response, spin-polarised): 15 s on 16 vCPUs (Intel Xeon).", "phonopy, phonon spectrum and thermal properties from given force constants (8 atoms): 2 s on 4 vCPUs (Intel Xeon).", "phonopy, phonon density of states from given force constants (8 atoms): 2 s on 4 vCPUs (Intel Xeon).", "phonopy, phonon dispersion from given force constants (8 atoms): 1 s on 4 vCPUs (Intel Xeon).", "Together these used 32 vCPU-hours."]}}